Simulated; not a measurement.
{"material": "Pt₂Ga₃ on c-BN(110)", "family": "contacts to nitride semiconductors", "design": {"semiconductor": "c-BN", "face": "(110)", "contact": "Pt2Ga3"}, "name": "Pt₂Ga₃ on c-BN(110)", "semiconductor": "c-BN", "semiconductor_face": "(110)", "contact": "Pt2Ga3", "contact_structure": "relaxed from COD 7221119", "contact_space_group": "P-3m1", "spin": "none, so any magnetic order is left out", "terminating_element": null, "segregated_element": null, "method": "Periodic cells of alternating semiconductor and contact, each with two interfaces and its own orientation of the contact, which takes the strain. The learned potential PET-MAD chose each cell's endings and arrangement. Our DFT code then relaxed all but the semiconductor's middle in r²SCAN (PAW, 480 eV). A barrier joins r²SCAN's Fermi level to the bulk's HSE06 band edges through the electrostatic potential in that middle, with spin–orbit coupling in the valence edge. It and the interface energy are means of the cell's two interfaces. The interface energy is against the bulk semiconductor and the strained contact, whose strain energy is the learned potential's, at the chemical potentials given, which are in the middle of any range that is left free, and against the pure element for any added atoms. That with no reservoir has each cell at the potentials that favour it least, of those that the two crystals allow. A relaxation has settled once its forces are under 0.12 eV/Å and the next step promises under 0.03 eV, or once they are under 0.35 eV/Å and two steps have gained under 0.03 eV.", "check_against_measurements": {"summary": "This method failed its comparison with measurements on such contacts. Against published electron barriers of 13 contacts on GaN and AlN, it was 1.16 eV off (root mean square), though studies of n-type and p-type layers differ by more than that among themselves. Within one study, the difference between two contacts was 1.00 eV off, which is worse than the 0.42 eV of predicting none. AlGaN₂, BN, most compounds and interface energies are unchecked. That comparison came before the search was made to favour stoichiometric faces, and a rerun of most of its cases was still worse than predicting none. The calculated gaps of GaN and AlN are 3.15 and 5.61 eV, against a measured 3.43 (Liu et al., MRS Proceedings) and 6.02 (Physical Review B 82, 075208, 2010). So these values are this method's, and aren't known to be a real contact's.", "properties": {}}, "notes": ["every interface is clean and at 0 K; the search lets the outer 3 to 4 Å of each crystal mix, which for a reactive metal can take up most or all of the contact, as that may be only 11 Å thick", "the search is short and can miss the lowest arrangement, and the barriers have no image lowering or band bending", "the k-mesh is shifted to leave out the zone's centre, so states at a band's very edge aren't sampled; a negative barrier means that the Fermi level lies in the band, and its size is rough", "VASP supplied the band edges' small steps from the k-mesh to the true extrema, and the spin–orbit shift", "in choosing the cells, any more or less N than a stoichiometric face has was priced at whichever end of the semiconductor's range of chemical potentials favours it least"], "electron_barrier_eV": 2.43, "hole_barrier_eV": 3.35, "hse06_band_gap_eV": 5.78, "interface_energy_J_per_m2": 3.73, "interface_energy_with_no_reservoir_J_per_m2": 3.87, "values_are": "means over the cells", "cells_without_a_result": 0, "barrier_standard_error_eV": 0.22, "barrier_standard_error_is": "from the difference between a cell's two interfaces", "chemical_potentials_against_the_elements_eV": {"B": -1.32, "N": -1.32, "Pt": -0.8, "Ga": -0.54}, "cells": [{"contact_face": "(0001)", "contact_strains_percent": [5.3, -6.5], "area_angstrom2": 46.2, "formula": "B80Ga30N80Pt18", "electron_barrier_eV": 2.42, "hole_barrier_eV": 3.36, "interface_energy_J_per_m2": 3.73, "rough_electron_barriers_at_the_semiconductors_upper_and_lower_faces_from_the_field_in_its_middle_eV": [2.0, 2.84], "k_mesh": [6, 4, 1], "largest_force_eV_per_angstrom": 0.26, "relaxation_settled": true, "thickest_mixed_layer_angstrom": 0.0, "contact_atoms": 48, "contact_atoms_over_3.6_angstrom_from_the_semiconductors": 34, "structure_from_the_learned_potential": {"lattice_angstrom": [[2.555, 3.613, 0.0], [-7.665, 7.227, 0.0], [5.144, -1.937, 38.835]], "species": ["Ga", "Ga", "Ga", "Pt", "Pt", "Pt", "Ga", "Ga", "Ga", "N", "N", "N", "N", "N", "B", "B", "B", "B", "B", "N", "N", "N", "N", "N", "B", "B", "B", "B", "B", "N", "N", "N", "N", "N", "B", "B", "B", "B", "B", "N", "N", "B", "B", "N", "N", "B", "B", "B", "N", "N", "N", "N", "N", "B", "N", "B", "B", "B", "B", "N", "N", "N", "N", "N", "B", "B", "B", "B", "B", "N", "N", "N", "N", "N", "B", "B", "B", "B", "B", "N", "N", "N", "N", "N", "B", "B", "B", "B", "B", "N", "N", "N", "N", "N", "B", "B", "B", "B", "B", "N", "N", "N", "N", "N", "B", "B", "B", "B", "B", "N", "N", "N", "N", "N", "B", "B", "B", "B", "B", "B", "B", "N", "B", "N", "B", "N", "N", "B", "N", "B", "B", "N", "B", "N", "N", "B", "N", "B", "N", "B", "B", "B", "B", "N", "N", "N", "N", "B", "N", "B", "B", "B", "N", "N", "N", "B", "B", "N", "N", "B", "B", "B", "B", "N", "N", "N", "N", "N", "B", "Ga", "Ga", "Ga", "Pt", "Pt", "Pt", "Ga", "Ga", "Ga", "Ga", "Ga", "Ga", "Pt", "Pt", "Pt", "Ga", "Ga", "Ga", "Pt", "Pt", "Pt", "Ga", "Ga", "Ga", "Ga", "Ga", "Ga", "Pt", "Pt", "Pt", "Ga", "Ga", "Ga", "Pt", "Pt", "Pt", "Ga", "Ga", "Ga"], "cartesian_positions_angstrom": [[-0.787, 5.599, -13.399], [1.071, 2.143, -13.406], [-4.932, 5.6, -13.238], [1.398, 4.678, -12.536], [-4.617, 8.039, -12.465], [-2.862, 4.305, -12.449], [-6.925, 6.876, -11.786], [-2.563, 6.79, -11.691], [-0.569, 3.357, -11.644], [-5.088, 9.841, -9.6], [-0.017, 2.618, -9.609], [-2.555, 6.228, -9.603], [-5.109, 6.211, -9.57], [-2.557, 2.606, -9.557], [1.285, 1.949, -9.379], [-3.847, 5.539, -9.365], [-1.299, 1.915, -9.371], [-3.815, 9.149, -9.352], [-1.264, 5.551, -9.345], [-6.381, 8.086, -8.345], [-3.827, 8.068, -8.331], [-1.282, 4.455, -8.332], [1.278, 4.454, -8.336], [-3.825, 4.461, -8.334], [-5.104, 7.189, -8.322], [-2.556, 3.572, -8.307], [-7.658, 7.211, -8.313], [-0.003, 3.588, -8.304], [-2.548, 7.208, -8.301], [-2.548, 6.303, -7.034], [0.0, 2.69, -7.033], [-5.108, 6.3, -7.027], [-2.554, 2.685, -7.018], [-5.107, 9.923, -7.035], [-1.275, 5.403, -6.984], [-3.826, 5.409, -6.989], [-1.275, 1.793, -6.982], [1.281, 1.803, -6.99], [-3.832, 9.023, -6.984], [-1.271, 4.502, -5.744], [-3.832, 4.501, -5.753], [-2.553, 7.215, -5.737], [-2.55, 3.604, -5.735], [1.279, 4.5, -5.742], [-6.379, 8.116, -5.754], [-5.105, 7.212, -5.738], [0.004, 3.6, -5.735], [0.006, -0.006, -5.738], [-3.831, 8.116, -5.746], [-2.552, 6.313, -4.472], [-2.554, 2.705, -4.473], [0.006, 2.7, -4.473], [-5.11, 6.313, -4.472], [-1.272, 5.418, -4.459], [-5.108, 9.929, -4.475], [-3.83, 5.414, -4.465], [1.282, 1.801, -4.464], [-1.275, 1.808, -4.459], [-3.831, 9.03, -4.46], [-3.832, 8.13, -3.194], [-1.278, 4.517, -3.194], [-3.832, 4.517, -3.194], [-6.387, 8.13, -3.194], [1.278, 4.517, -3.194], [-5.11, 7.227, -3.194], [-2.555, 3.613, -3.194], [-2.555, 7.227, -3.194], [-7.665, 7.227, -3.194], [0.0, 3.613, -3.194], [-5.11, 6.323, -1.916], [-2.555, 2.71, -1.916], [-2.555, 6.323, -1.916], [-5.11, 9.936, -1.916], [0.0, 2.71, -1.916], [-3.832, 9.033, -1.916], [-1.278, 5.42, -1.916], [-3.832, 5.42, -1.916], [-6.387, 9.033, -1.916], [-1.278, 1.807, -1.916], [-3.832, 8.13, -0.639], [-1.278, 4.517, -0.639], [-3.832, 4.517, -0.639], [-6.387, 8.13, -0.639], [1.278, 4.517, -0.639], [-5.11, 7.227, -0.639], [-2.555, 3.613, -0.639], [-2.555, 7.227, -0.639], [-7.665, 7.227, -0.639], [0.0, 3.613, -0.639], [-5.11, 6.323, 0.639], [-2.555, 2.71, 0.639], [-2.555, 6.323, 0.639], [-5.11, 9.936, 0.639], [0.0, 2.71, 0.639], [-3.832, 9.033, 0.639], [-1.278, 5.42, 0.639], [-3.832, 5.42, 0.639], [-6.387, 9.033, 0.639], [-1.278, 1.807, 0.639], [-3.832, 8.13, 1.916], [-1.278, 4.517, 1.916], [-3.832, 4.517, 1.916], [-6.387, 8.13, 1.916], [1.278, 4.517, 1.916], [-5.11, 7.227, 1.916], [-2.555, 3.613, 1.916], [-2.555, 7.227, 1.916], [-7.665, 7.227, 1.916], [0.0, 3.613, 1.916], [-5.11, 6.323, 3.194], [-2.555, 2.71, 3.194], [-2.555, 6.323, 3.194], [-5.11, 9.936, 3.194], [0.0, 2.71, 3.194], [-3.832, 9.033, 3.194], [-1.278, 5.42, 3.194], [-3.832, 5.42, 3.194], [-6.387, 9.033, 3.194], [-1.278, 1.807, 3.194], [-5.109, 7.226, 4.459], [0.006, 0.002, 4.459], [-6.384, 8.13, 4.475], [-2.551, 7.223, 4.459], [-3.83, 4.51, 4.471], [-2.551, 3.608, 4.462], [-3.831, 8.121, 4.468], [-1.277, 4.508, 4.477], [0.006, 3.614, 4.474], [1.284, 4.514, 4.479], [-3.827, 5.415, 5.73], [-3.83, 9.024, 5.728], [-5.104, 9.932, 5.744], [1.278, 1.809, 5.74], [-5.11, 6.312, 5.74], [-2.549, 6.311, 5.741], [-1.274, 5.405, 5.744], [-2.554, 2.697, 5.754], [-1.273, 1.8, 5.748], [0.0, 2.702, 5.766], [-5.109, 7.222, 6.972], [-0.002, 0.005, 6.974], [-2.55, 7.217, 6.976], [-2.552, 3.604, 6.99], [-3.831, 4.501, 7.012], [-6.386, 8.116, 7.017], [-3.829, 8.112, 7.021], [-1.278, 4.497, 7.041], [0.004, 3.601, 7.043], [1.279, 4.506, 7.039], [-3.836, 5.402, 8.288], [-3.825, 9.021, 8.281], [1.27, 1.801, 8.309], [-5.104, 6.278, 8.315], [-5.101, 9.879, 8.313], [-2.562, 6.276, 8.315], [-1.278, 5.398, 8.311], [-1.261, 1.785, 8.331], [-2.549, 2.648, 8.353], [-0.004, 2.68, 8.386], [0.034, 0.129, 9.292], [-2.575, 3.762, 9.32], [-2.542, 7.354, 9.338], [-5.117, 7.358, 9.34], [-6.374, 8.032, 9.544], [-3.841, 4.43, 9.539], [-3.827, 8.041, 9.578], [1.327, 4.428, 9.587], [-1.324, 4.475, 9.597], [-0.008, 3.661, 9.668], [-0.611, 1.156, 11.515], [-1.866, 4.968, 11.624], [-3.739, 8.585, 11.644], [-0.036, 3.385, 12.181], [-6.007, 7.41, 12.304], [-1.593, 7.395, 12.271], [-3.864, 6.207, 13.084], [-2.25, 2.375, 13.184], [-5.553, 9.757, 13.226], [-1.756, 7.38, 14.747], [-0.103, 3.615, 14.733], [-6.032, 7.336, 14.789], [-2.292, 2.442, 15.698], [-5.625, 9.747, 15.755], [-3.91, 6.177, 15.647], [-1.941, 4.881, 16.605], [-0.227, 1.318, 16.661], [-3.598, 8.549, 16.681], [-1.585, 7.318, 17.552], [0.107, 3.716, 17.568], [-5.843, 7.338, 17.575], [-2.057, 2.514, 18.548], [-5.465, 9.753, 18.571], [-3.758, 6.119, 18.534], [-1.655, 7.32, 20.052], [0.039, 3.689, 20.072], [-5.906, 7.334, 20.075], [-2.138, 2.48, 21.044], [-5.535, 9.751, 21.074], [-3.813, 6.121, 21.039], [-1.766, 4.908, 21.976], [-0.103, 1.333, 21.986], [-3.496, 8.523, 21.959], [-1.438, 7.356, 22.88], [0.242, 3.724, 23.017], [-5.764, 7.309, 22.884], [-1.923, 2.523, 23.888], [-5.354, 9.7, 23.881], [-3.612, 6.183, 23.813]]}, "structure_relaxed_in_r2scan": {"lattice_angstrom": [[2.555, 3.613, 0.0], [-7.665, 7.227, 0.0], [5.175, -2.188, 38.216]], "species": ["Ga", "Ga", "Ga", "Pt", "Pt", "Pt", "Ga", "Ga", "Ga", "N", "N", "N", "N", "N", "B", "B", "B", "B", "B", "N", "N", "N", "N", "N", "B", "B", "B", "B", "B", "N", "N", "N", "N", "N", "B", "B", "B", "B", "B", "N", "N", "B", "B", "N", "N", "B", "B", "B", "N", "N", "N", "N", "N", "B", "N", "B", "B", "B", "B", "N", "N", "N", "N", "N", "B", "B", "B", "B", "B", "N", "N", "N", "N", "N", "B", "B", "B", "B", "B", "N", "N", "N", "N", "N", "B", "B", "B", "B", "B", "N", "N", "N", "N", "N", "B", "B", "B", "B", "B", "N", "N", "N", "N", "N", "B", "B", "B", "B", "B", "N", "N", "N", "N", "N", "B", "B", "B", "B", "B", "B", "B", "N", "B", "N", "B", "N", "N", "B", "N", "B", "B", "N", "B", "N", "N", "B", "N", "B", "N", "B", "B", "B", "B", "N", "N", "N", "N", "B", "N", "B", "B", "B", "N", "N", "N", "B", "B", "N", "N", "B", "B", "B", "B", "N", "N", "N", "N", "N", "B", "Ga", "Ga", "Ga", "Pt", "Pt", "Pt", "Ga", "Ga", "Ga", "Ga", "Ga", "Ga", "Pt", "Pt", "Pt", "Ga", "Ga", "Ga", "Pt", "Pt", "Pt", "Ga", "Ga", "Ga", "Ga", "Ga", "Ga", "Pt", "Pt", "Pt", "Ga", "Ga", "Ga", "Pt", "Pt", "Pt", "Ga", "Ga", "Ga"], "cartesian_positions_angstrom": [[-0.781, 6.014, -13.018], [1.018, 2.497, -13.113], [-4.977, 5.979, -12.903], [1.385, 4.988, -12.099], [-4.642, 8.393, -12.122], [-2.883, 4.757, -12.028], [-6.943, 7.206, -11.411], [-2.554, 7.282, -11.32], [-0.616, 3.719, -11.296], [-5.078, 9.916, -9.551], [-0.003, 2.7, -9.556], [-2.552, 6.322, -9.523], [-5.113, 6.257, -9.534], [-2.57, 2.655, -9.52], [1.287, 1.994, -9.417], [-3.837, 5.526, -9.483], [-1.302, 1.867, -9.605], [-3.81, 9.126, -9.434], [-1.262, 5.551, -9.427], [-6.381, 8.14, -8.34], [-3.836, 8.107, -8.311], [-1.282, 4.496, -8.32], [1.281, 4.504, -8.344], [-3.827, 4.506, -8.326], [-5.106, 7.222, -8.345], [-2.558, 3.605, -8.342], [-7.665, 7.264, -8.322], [0.004, 3.626, -8.317], [-2.551, 7.245, -8.295], [-2.554, 6.325, -7.012], [0.001, 2.712, -7.023], [-5.113, 6.326, -7.021], [-2.552, 2.705, -7.021], [-5.103, 9.949, -7.026], [-1.275, 5.423, -7.017], [-3.831, 5.423, -7.028], [-1.278, 1.807, -7.044], [1.282, 1.827, -7.017], [-3.833, 9.04, -7.015], [-1.279, 4.514, -5.749], [-3.829, 4.518, -5.751], [-2.552, 7.229, -5.747], [-2.553, 3.605, -5.754], [1.281, 4.515, -5.755], [-6.387, 8.138, -5.753], [-5.111, 7.228, -5.753], [0.0, 3.614, -5.752], [0.002, 0.004, -5.751], [-3.833, 8.131, -5.746], [-2.554, 6.326, -4.468], [-2.558, 2.709, -4.466], [0.002, 2.71, -4.471], [-5.109, 6.326, -4.47], [-1.279, 5.417, -4.472], [-5.107, 9.939, -4.468], [-3.831, 5.419, -4.473], [1.28, 1.809, -4.471], [-1.279, 1.806, -4.477], [-3.831, 9.033, -4.471], [-3.832, 8.13, -3.194], [-1.278, 4.517, -3.194], [-3.832, 4.517, -3.194], [-6.387, 8.13, -3.194], [1.278, 4.517, -3.194], [-5.11, 7.227, -3.194], [-2.555, 3.613, -3.194], [-2.555, 7.227, -3.194], [-7.665, 7.227, -3.194], [0.0, 3.613, -3.194], [-5.11, 6.323, -1.916], [-2.555, 2.71, -1.916], [-2.555, 6.323, -1.916], [-5.11, 9.936, -1.916], [0.0, 2.71, -1.916], [-3.832, 9.033, -1.916], [-1.278, 5.42, -1.916], [-3.832, 5.42, -1.916], [-6.387, 9.033, -1.916], [-1.278, 1.807, -1.916], [-3.832, 8.13, -0.639], [-1.278, 4.517, -0.639], [-3.832, 4.517, -0.639], [-6.387, 8.13, -0.639], [1.278, 4.517, -0.639], [-5.11, 7.227, -0.639], [-2.555, 3.613, -0.639], [-2.555, 7.227, -0.639], [-7.665, 7.227, -0.639], [0.0, 3.613, -0.639], [-5.11, 6.323, 0.639], [-2.555, 2.71, 0.639], [-2.555, 6.323, 0.639], [-5.11, 9.936, 0.639], [0.0, 2.71, 0.639], [-3.832, 9.033, 0.639], [-1.278, 5.42, 0.639], [-3.832, 5.42, 0.639], [-6.387, 9.033, 0.639], [-1.278, 1.807, 0.639], [-3.832, 8.13, 1.916], [-1.278, 4.517, 1.916], [-3.832, 4.517, 1.916], [-6.387, 8.13, 1.916], [1.278, 4.517, 1.916], [-5.11, 7.227, 1.916], [-2.555, 3.613, 1.916], [-2.555, 7.227, 1.916], [-7.665, 7.227, 1.916], [0.0, 3.613, 1.916], [-5.11, 6.323, 3.194], [-2.555, 2.71, 3.194], [-2.555, 6.323, 3.194], [-5.11, 9.936, 3.194], [0.0, 2.71, 3.194], [-3.832, 9.033, 3.194], [-1.278, 5.42, 3.194], [-3.832, 5.42, 3.194], [-6.387, 9.033, 3.194], [-1.278, 1.807, 3.194], [-5.113, 7.225, 4.468], [0.001, -0.003, 4.466], [-6.389, 8.129, 4.467], [-2.554, 7.221, 4.468], [-3.833, 4.513, 4.466], [-2.555, 3.608, 4.468], [-3.832, 8.123, 4.466], [-1.278, 4.511, 4.468], [0.001, 3.609, 4.478], [1.28, 4.513, 4.469], [-3.834, 5.411, 5.742], [-3.83, 9.024, 5.741], [-5.108, 9.927, 5.743], [1.274, 1.802, 5.745], [-5.109, 6.317, 5.748], [-2.556, 6.311, 5.744], [-1.278, 5.406, 5.745], [-2.555, 2.695, 5.747], [-1.274, 1.795, 5.751], [-0.002, 2.702, 5.762], [-5.114, 7.222, 7.021], [0.004, 0.007, 6.989], [-2.554, 7.223, 7.002], [-2.557, 3.609, 6.995], [-3.834, 4.511, 7.014], [-6.385, 8.13, 7.019], [-3.833, 8.118, 7.018], [-1.282, 4.509, 7.026], [0.001, 3.612, 7.056], [1.283, 4.512, 7.029], [-3.839, 5.434, 8.319], [-3.825, 9.018, 8.309], [1.265, 1.836, 8.332], [-5.116, 6.295, 8.332], [-5.101, 9.902, 8.304], [-2.559, 6.305, 8.309], [-1.288, 5.412, 8.32], [-1.251, 1.812, 8.335], [-2.553, 2.669, 8.325], [-0.0, 2.716, 8.362], [0.024, 0.151, 9.302], [-2.575, 3.774, 9.315], [-2.536, 7.34, 9.414], [-5.132, 7.321, 9.49], [-6.389, 8.074, 9.507], [-3.831, 4.457, 9.515], [-3.825, 8.067, 9.547], [1.327, 4.468, 9.558], [-1.334, 4.495, 9.566], [-0.007, 3.68, 9.715], [-0.632, 1.278, 11.468], [-1.851, 5.075, 11.533], [-3.712, 8.671, 11.49], [-0.052, 3.501, 12.078], [-5.946, 7.471, 11.867], [-1.597, 7.49, 12.015], [-3.875, 6.299, 12.842], [-2.252, 2.507, 13.043], [-5.551, 9.828, 12.937], [-1.749, 7.534, 14.525], [-0.124, 3.792, 14.57], [-6.037, 7.461, 14.451], [-2.317, 2.649, 15.536], [-5.592, 9.868, 15.426], [-3.909, 6.36, 15.356], [-1.957, 5.092, 16.441], [-0.218, 1.44, 16.377], [-3.618, 8.718, 16.468], [-1.601, 7.548, 17.345], [0.116, 3.844, 17.261], [-5.838, 7.518, 17.324], [-2.087, 2.654, 18.266], [-5.491, 9.947, 18.312], [-3.785, 6.339, 18.318], [-1.682, 7.54, 19.838], [-0.007, 3.832, 19.794], [-5.928, 7.537, 19.844], [-2.183, 2.622, 20.75], [-5.576, 9.961, 20.828], [-3.845, 6.358, 20.829], [-1.805, 5.056, 21.702], [-0.134, 1.529, 21.746], [-3.542, 8.748, 21.743], [-1.498, 7.517, 22.555], [0.211, 3.902, 22.803], [-5.804, 7.532, 22.673], [-1.998, 2.733, 23.601], [-5.358, 9.91, 23.663], [-3.656, 6.347, 23.593]]}}, {"contact_face": "(01-11)", "contact_strains_percent": [4.2, -2.2], "area_angstrom2": 55.4, "formula": "B96Ga30N96Pt20", "electron_barrier_eV": 2.45, "hole_barrier_eV": 3.34, "interface_energy_J_per_m2": 3.74, "rough_electron_barriers_at_the_semiconductors_upper_and_lower_faces_from_the_field_in_its_middle_eV": [2.59, 2.3], "k_mesh": [6, 2, 1], "largest_force_eV_per_angstrom": 0.182, "relaxation_settled": true, "thickest_mixed_layer_angstrom": 0.0, "contact_atoms": 50, "contact_atoms_over_3.6_angstrom_from_the_semiconductors": 36, "structure_from_the_learned_potential": {"lattice_angstrom": [[2.555, 3.613, 0.0], [-10.22, 7.227, 0.0], [-1.484, -1.246, 36.851]], "species": ["Ga", "Ga", "Ga", "Ga", "Pt", "Pt", "Ga", "Ga", "Pt", "Ga", "Pt", "Ga", "N", "N", "N", "N", "N", "N", "B", "B", "B", "B", "B", "B", "N", "N", "N", "B", "N", "N", "N", "B", "B", "B", "B", "B", "N", "N", "N", "N", "N", "N", "B", "B", "B", "B", "B", "B", "B", "B", "N", "B", "N", "B", "N", "B", "N", "N", "N", "B", "N", "N", "N", "B", "N", "B", "N", "B", "N", "B", "B", "B", "N", "N", "N", "N", "N", "N", "B", "B", "B", "B", "B", "B", "N", "N", "N", "N", "N", "N", "B", "B", "B", "B", "B", "B", "N", "N", "N", "N", "N", "N", "B", "B", "B", "B", "B", "B", "N", "N", "N", "N", "N", "N", "B", "B", "B", "B", "B", "B", "N", "N", "N", "N", "N", "N", "B", "B", "B", "B", "B", "B", "N", "N", "N", "N", "N", "N", "B", "B", "B", "B", "B", "B", "B", "B", "N", "B", "B", "B", "N", "N", "B", "N", "N", "N", "N", "B", "N", "B", "B", "N", "N", "B", "N", "N", "B", "B", "B", "B", "B", "B", "B", "N", "N", "B", "N", "N", "N", "N", "B", "N", "N", "B", "B", "B", "B", "B", "N", "N", "N", "N", "B", "B", "B", "B", "B", "N", "B", "N", "N", "N", "N", "N", "Ga", "Ga", "Ga", "Pt", "Pt", "Ga", "Pt", "Pt", "Ga", "Ga", "Ga", "Ga", "Pt", "Pt", "Ga", "Ga", "Pt", "Pt", "Ga", "Ga", "Ga", "Ga", "Pt", "Pt", "Ga", "Ga", "Pt", "Pt", "Ga", "Ga", "Ga", "Ga", "Pt", "Pt", "Ga", "Ga", "Pt", "Pt"], "cartesian_positions_angstrom": [[-6.555, 9.07, -14.586], [-2.791, 3.691, -14.662], [1.333, 3.361, -13.497], [-4.972, 5.381, -13.217], [-1.064, 2.392, -13.154], [-4.765, 7.941, -12.816], [-0.81, 5.04, -12.539], [-7.227, 6.72, -11.85], [-7.197, 9.281, -12.164], [-9.485, 8.229, -12.198], [-3.144, 4.076, -12.165], [-2.886, 6.648, -11.703], [-2.577, 6.211, -9.59], [-2.563, 2.623, -9.577], [-5.111, 6.197, -9.554], [-7.647, 6.223, -9.598], [-7.654, 9.856, -9.568], [0.004, 2.631, -9.576], [-3.857, 5.518, -9.355], [-6.392, 9.169, -9.38], [-1.264, 5.561, -9.345], [-6.378, 5.552, -9.327], [-1.274, 1.978, -9.338], [1.277, 1.974, -9.357], [-3.838, 8.062, -8.332], [-1.283, 4.471, -8.334], [-3.842, 4.456, -8.318], [-5.117, 7.185, -8.31], [1.277, 4.48, -8.331], [-8.935, 8.09, -8.347], [-6.381, 8.085, -8.338], [-5.118, 3.584, -8.297], [-7.658, 7.216, -8.322], [0.002, -0.008, -8.322], [-2.557, 3.587, -8.314], [0.004, 3.593, -8.32], [-2.563, 6.3, -7.021], [-5.121, 6.301, -7.015], [-2.556, 2.698, -7.024], [-7.665, 6.314, -7.039], [0.004, 2.703, -7.023], [-7.655, 9.931, -7.03], [1.285, 1.806, -6.994], [-6.383, 9.027, -6.99], [-6.397, 5.41, -6.989], [-3.845, 5.408, -6.973], [-1.271, 1.804, -6.986], [-1.275, 5.409, -6.984], [-5.117, 7.214, -5.733], [-5.121, 3.605, -5.726], [-6.385, 8.122, -5.745], [-7.665, 7.224, -5.742], [-8.938, 8.128, -5.75], [0.008, -0.001, -5.737], [-6.401, 4.507, -5.746], [-2.557, 3.605, -5.73], [-1.276, 4.505, -5.738], [-1.279, 0.891, -5.745], [-3.841, 4.5, -5.737], [0.004, 3.604, -5.736], [-7.666, 6.319, -4.476], [-2.565, 6.304, -4.468], [-5.108, 6.315, -4.47], [-6.388, 5.423, -4.462], [-2.564, 2.695, -4.47], [-6.386, 9.036, -4.462], [-7.665, 9.93, -4.472], [-1.283, 1.801, -4.46], [-0.011, 2.701, -4.474], [-1.284, 5.414, -4.453], [1.275, 1.81, -4.465], [-3.84, 5.412, -4.457], [-6.387, 8.13, -3.194], [-3.832, 4.517, -3.194], [-6.387, 4.517, -3.194], [-1.278, 4.517, -3.194], [-8.942, 8.13, -3.194], [-1.278, 0.903, -3.194], [-7.665, 7.227, -3.194], [-5.11, 3.613, -3.194], [-5.11, 7.227, -3.194], [-2.555, 3.613, -3.194], [-10.22, 7.227, -3.194], [0.0, 3.613, -3.194], [-7.665, 6.323, -1.916], [-2.555, 6.323, -1.916], [-5.11, 6.323, -1.916], [-2.555, 2.71, -1.916], [-7.665, 9.936, -1.916], [0.0, 2.71, -1.916], [-6.387, 9.033, -1.916], [-3.832, 5.42, -1.916], [-6.387, 5.42, -1.916], [-1.278, 5.42, -1.916], [1.278, 1.807, -1.916], [-1.278, 1.807, -1.916], [-6.387, 8.13, -0.639], [-3.832, 4.517, -0.639], [-6.387, 4.517, -0.639], [-1.278, 4.517, -0.639], [-8.942, 8.13, -0.639], [-1.278, 0.903, -0.639], [-7.665, 7.227, -0.639], [-5.11, 3.613, -0.639], [-5.11, 7.227, -0.639], [-2.555, 3.613, -0.639], [0.0, 0.0, -0.639], [0.0, 3.613, -0.639], [-7.665, 6.323, 0.639], [-2.555, 6.323, 0.639], [-5.11, 6.323, 0.639], [-2.555, 2.71, 0.639], [-7.665, 9.936, 0.639], [0.0, 2.71, 0.639], [-6.387, 9.033, 0.639], [-3.832, 5.42, 0.639], [-6.387, 5.42, 0.639], [-1.278, 5.42, 0.639], [-8.942, 9.033, 0.639], [-1.278, 1.807, 0.639], [-6.387, 8.13, 1.916], [-3.832, 4.517, 1.916], [-6.387, 4.517, 1.916], [-1.278, 4.517, 1.916], [-8.942, 8.13, 1.916], [-1.278, 0.903, 1.916], [-7.665, 7.227, 1.916], [-5.11, 3.613, 1.916], [-5.11, 7.227, 1.916], [-2.555, 3.613, 1.916], [-10.22, 7.227, 1.916], [0.0, 3.613, 1.916], [-7.665, 6.323, 3.194], [-2.555, 6.323, 3.194], [-5.11, 6.323, 3.194], [-2.555, 2.71, 3.194], [-7.665, 9.936, 3.194], [0.0, 2.71, 3.194], [-6.387, 9.033, 3.194], [-3.832, 5.42, 3.194], [-6.387, 5.42, 3.194], [-1.278, 5.42, 3.194], [1.278, 1.807, 3.194], [-1.278, 1.807, 3.194], [-7.665, 7.226, 4.456], [-5.108, 7.222, 4.464], [-6.385, 8.119, 4.466], [-2.56, 3.615, 4.464], [-0.001, 3.606, 4.468], [-5.11, 3.616, 4.467], [-8.94, 8.123, 4.467], [-6.39, 4.511, 4.473], [0.006, -0.004, 4.468], [-1.28, 4.509, 4.474], [-1.279, 0.893, 4.478], [-3.835, 4.516, 4.473], [-7.665, 6.319, 5.738], [-6.385, 9.028, 5.726], [-7.664, 9.921, 5.738], [1.276, 1.798, 5.735], [-6.391, 5.417, 5.735], [-5.113, 6.314, 5.752], [-2.557, 2.702, 5.745], [-1.279, 5.412, 5.744], [-2.557, 6.314, 5.75], [-0.004, 2.699, 5.751], [-1.278, 1.796, 5.751], [-3.834, 5.416, 5.741], [-7.67, 7.23, 6.977], [-5.106, 7.227, 6.99], [-2.557, 3.612, 6.986], [0.0, 3.598, 7.001], [-5.111, 3.605, 7.005], [-8.947, 8.119, 7.012], [-6.383, 8.119, 7.012], [0.0, -0.017, 7.001], [-1.277, 4.502, 7.024], [-6.385, 4.509, 7.027], [-1.281, 0.884, 7.036], [-3.839, 4.509, 7.036], [-6.395, 9.034, 8.282], [-7.662, 9.907, 8.298], [-7.665, 6.283, 8.316], [1.291, 1.786, 8.313], [-6.391, 5.422, 8.31], [-1.277, 5.396, 8.319], [-3.836, 5.408, 8.314], [-1.27, 1.779, 8.326], [-2.552, 2.666, 8.328], [0.006, 2.662, 8.348], [-5.115, 6.286, 8.342], [-2.559, 6.273, 8.344], [-7.667, 7.393, 9.312], [-2.528, 3.75, 9.338], [-0.013, 3.751, 9.366], [-5.129, 7.389, 9.361], [-5.14, 3.707, 9.449], [-8.91, 8.069, 9.535], [0.031, 0.046, 9.524], [-6.404, 8.066, 9.557], [-1.277, 4.429, 9.568], [-3.852, 8.059, 9.546], [1.259, 4.453, 9.593], [-3.819, 4.418, 9.587], [-7.325, 9.586, 11.277], [-3.728, 4.889, 11.598], [-1.488, 1.291, 11.672], [-3.517, 7.399, 11.817], [0.559, 2.545, 12.348], [-5.924, 6.392, 12.414], [-2.015, 3.549, 12.842], [-5.674, 8.95, 12.986], [-1.73, 6.113, 13.083], [-8.308, 7.91, 13.304], [-3.924, 7.673, 14.403], [-0.296, 2.294, 14.653], [-6.451, 6.759, 14.951], [-0.122, 4.876, 14.872], [-6.305, 9.314, 15.398], [-2.59, 3.963, 15.247], [-2.33, 6.523, 15.874], [-8.721, 8.297, 15.909], [-4.794, 5.564, 16.308], [1.596, 3.702, 16.257], [-6.923, 7.035, 17.524], [-0.543, 5.243, 17.402], [-6.842, 9.676, 17.887], [-3.022, 4.295, 17.799], [0.992, 1.427, 18.373], [-2.868, 6.887, 18.378], [-5.262, 5.864, 18.954], [1.129, 4.049, 18.826], [-5.18, 8.522, 19.334], [-1.334, 3.08, 19.162], [-7.317, 10.019, 20.509], [-3.49, 4.614, 20.417], [0.471, 1.802, 20.822], [-3.408, 7.258, 20.885], [0.544, 4.42, 21.26], [-5.731, 6.212, 21.551], [-5.607, 8.852, 21.874], [-1.824, 3.367, 21.713]]}, "structure_relaxed_in_r2scan": {"lattice_angstrom": [[2.555, 3.613, 0.0], [-10.22, 7.227, 0.0], [-1.534, -1.257, 36.634]], "species": ["Ga", "Ga", "Ga", "Ga", "Pt", "Pt", "Ga", "Ga", "Pt", "Ga", "Pt", "Ga", "N", "N", "N", "N", "N", "N", "B", "B", "B", "B", "B", "B", "N", "N", "N", "B", "N", "N", "N", "B", "B", "B", "B", "B", "N", "N", "N", "N", "N", "N", "B", "B", "B", "B", "B", "B", "B", "B", "N", "B", "N", "B", "N", "B", "N", "N", "N", "B", "N", "N", "N", "B", "N", "B", "N", "B", "N", "B", "B", "B", "N", "N", "N", "N", "N", "N", "B", "B", "B", "B", "B", "B", "N", "N", "N", "N", "N", "N", "B", "B", "B", "B", "B", "B", "N", "N", "N", "N", "N", "N", "B", "B", "B", "B", "B", "B", "N", "N", "N", "N", "N", "N", "B", "B", "B", "B", "B", "B", "N", "N", "N", "N", "N", "N", "B", "B", "B", "B", "B", "B", "N", "N", "N", "N", "N", "N", "B", "B", "B", "B", "B", "B", "B", "B", "N", "B", "B", "B", "N", "N", "B", "N", "N", "N", "N", "B", "N", "B", "B", "N", "N", "B", "N", "N", "B", "B", "B", "B", "B", "B", "B", "N", "N", "B", "N", "N", "N", "N", "B", "N", "N", "B", "B", "B", "B", "B", "N", "N", "N", "N", "B", "B", "B", "B", "B", "N", "B", "N", "N", "N", "N", "N", "Ga", "Ga", "Ga", "Pt", "Pt", "Ga", "Pt", "Pt", "Ga", "Ga", "Ga", "Ga", "Pt", "Pt", "Ga", "Ga", "Pt", "Pt", "Ga", "Ga", "Ga", "Ga", "Pt", "Pt", "Ga", "Ga", "Pt", "Pt", "Ga", "Ga", "Ga", "Ga", "Pt", "Pt", "Ga", "Ga", "Pt", "Pt"], "cartesian_positions_angstrom": [[-6.565, 9.15, -14.455], [-2.833, 3.739, -14.393], [1.28, 3.43, -13.332], [-4.878, 5.449, -13.065], [-1.176, 2.48, -12.964], [-4.718, 8.02, -12.685], [-0.832, 5.049, -12.328], [-7.22, 6.823, -11.868], [-7.216, 9.343, -12.043], [-9.537, 8.306, -12.107], [-3.153, 4.264, -11.617], [-2.873, 6.826, -11.522], [-2.577, 6.292, -9.528], [-2.56, 2.67, -9.569], [-5.123, 6.236, -9.567], [-7.655, 6.276, -9.563], [-7.657, 9.9, -9.534], [0.009, 2.673, -9.554], [-3.851, 5.434, -9.581], [-6.387, 9.182, -9.413], [-1.285, 5.588, -9.39], [-6.378, 5.577, -9.365], [-1.268, 2.01, -9.361], [1.282, 1.992, -9.365], [-3.841, 8.101, -8.325], [-1.284, 4.514, -8.328], [-3.837, 4.491, -8.318], [-5.105, 7.2, -8.368], [1.276, 4.521, -8.326], [-8.936, 8.124, -8.325], [-6.382, 8.11, -8.341], [-5.118, 3.617, -8.312], [-7.656, 7.238, -8.341], [0.006, 0.029, -8.336], [-2.572, 3.63, -8.32], [0.001, 3.639, -8.339], [-2.559, 6.317, -7.016], [-5.114, 6.316, -7.025], [-2.554, 2.713, -7.014], [-7.667, 6.326, -7.025], [-0.0, 2.726, -7.015], [-7.663, 9.946, -7.022], [1.279, 1.825, -7.006], [-6.384, 9.038, -7.019], [-6.39, 5.421, -7.01], [-3.84, 5.414, -7.031], [-1.276, 1.824, -7.0], [-1.282, 5.429, -7.004], [-5.111, 7.217, -5.753], [-5.115, 3.609, -5.744], [-6.388, 8.127, -5.755], [-7.666, 7.227, -5.751], [-8.943, 8.136, -5.749], [0.002, 0.002, -5.747], [-6.393, 4.514, -5.748], [-2.559, 3.614, -5.74], [-1.28, 4.519, -5.745], [-1.277, 0.906, -5.746], [-3.835, 4.512, -5.747], [-0.002, 3.619, -5.743], [-7.667, 6.324, -4.473], [-2.556, 6.319, -4.467], [-5.111, 6.322, -4.47], [-6.388, 5.421, -4.468], [-2.554, 2.707, -4.466], [-6.386, 9.032, -4.471], [-7.662, 9.939, -4.471], [-1.276, 1.809, -4.465], [0.001, 2.713, -4.469], [-1.279, 5.42, -4.464], [1.279, 1.811, -4.466], [-3.835, 5.418, -4.47], [-6.387, 8.13, -3.194], [-3.832, 4.517, -3.194], [-6.387, 4.517, -3.194], [-1.278, 4.517, -3.194], [-8.942, 8.13, -3.194], [-1.278, 0.903, -3.194], [-7.665, 7.227, -3.194], [-5.11, 3.613, -3.194], [-5.11, 7.227, -3.194], [-2.555, 3.613, -3.194], [-10.22, 7.227, -3.194], [0.0, 3.613, -3.194], [-7.665, 6.323, -1.916], [-2.555, 6.323, -1.916], [-5.11, 6.323, -1.916], [-2.555, 2.71, -1.916], [-7.665, 9.936, -1.916], [0.0, 2.71, -1.916], [-6.387, 9.033, -1.916], [-3.832, 5.42, -1.916], [-6.387, 5.42, -1.916], [-1.278, 5.42, -1.916], [1.278, 1.807, -1.916], [-1.278, 1.807, -1.916], [-6.387, 8.13, -0.639], [-3.832, 4.517, -0.639], [-6.387, 4.517, -0.639], [-1.278, 4.517, -0.639], [-8.942, 8.13, -0.639], [-1.278, 0.903, -0.639], [-7.665, 7.227, -0.639], [-5.11, 3.613, -0.639], [-5.11, 7.227, -0.639], [-2.555, 3.613, -0.639], [0.0, 0.0, -0.639], [0.0, 3.613, -0.639], [-7.665, 6.323, 0.639], [-2.555, 6.323, 0.639], [-5.11, 6.323, 0.639], [-2.555, 2.71, 0.639], [-7.665, 9.936, 0.639], [0.0, 2.71, 0.639], [-6.387, 9.033, 0.639], [-3.832, 5.42, 0.639], [-6.387, 5.42, 0.639], [-1.278, 5.42, 0.639], [-8.942, 9.033, 0.639], [-1.278, 1.807, 0.639], [-6.387, 8.13, 1.916], [-3.832, 4.517, 1.916], [-6.387, 4.517, 1.916], [-1.278, 4.517, 1.916], [-8.942, 8.13, 1.916], [-1.278, 0.903, 1.916], [-7.665, 7.227, 1.916], [-5.11, 3.613, 1.916], [-5.11, 7.227, 1.916], [-2.555, 3.613, 1.916], [-10.22, 7.227, 1.916], [0.0, 3.613, 1.916], [-7.665, 6.323, 3.194], [-2.555, 6.323, 3.194], [-5.11, 6.323, 3.194], [-2.555, 2.71, 3.194], [-7.665, 9.936, 3.194], [0.0, 2.71, 3.194], [-6.387, 9.033, 3.194], [-3.832, 5.42, 3.194], [-6.387, 5.42, 3.194], [-1.278, 5.42, 3.194], [1.278, 1.807, 3.194], [-1.278, 1.807, 3.194], [-7.664, 7.23, 4.463], [-5.111, 7.228, 4.468], [-6.385, 8.131, 4.464], [-2.556, 3.614, 4.469], [-0.0, 3.614, 4.472], [-5.112, 3.613, 4.474], [-8.941, 8.131, 4.463], [-6.387, 4.516, 4.469], [0.002, 0.001, 4.471], [-1.279, 4.518, 4.468], [-1.278, 0.904, 4.471], [-3.834, 4.516, 4.472], [-7.662, 6.325, 5.736], [-6.388, 9.038, 5.739], [-7.664, 9.938, 5.74], [1.281, 1.805, 5.746], [-6.388, 5.42, 5.747], [-5.108, 6.322, 5.75], [-2.556, 2.707, 5.746], [-1.279, 5.418, 5.749], [-2.557, 6.321, 5.757], [0.0, 2.708, 5.748], [-1.274, 1.802, 5.755], [-3.834, 5.419, 5.752], [-7.667, 7.244, 6.99], [-5.11, 7.243, 7.002], [-2.554, 3.619, 7.002], [0.003, 3.617, 7.01], [-5.116, 3.618, 7.034], [-8.939, 8.136, 7.006], [-6.384, 8.139, 7.006], [0.008, 0.001, 7.031], [-1.28, 4.519, 7.016], [-6.386, 4.523, 7.026], [-1.276, 0.903, 7.03], [-3.836, 4.517, 7.036], [-6.4, 9.068, 8.313], [-7.661, 9.945, 8.303], [-7.666, 6.324, 8.303], [1.298, 1.819, 8.338], [-6.393, 5.456, 8.331], [-1.283, 5.432, 8.338], [-3.829, 5.43, 8.337], [-1.268, 1.804, 8.344], [-2.553, 2.695, 8.32], [0.004, 2.694, 8.33], [-5.108, 6.311, 8.332], [-2.561, 6.31, 8.349], [-7.67, 7.431, 9.324], [-2.528, 3.771, 9.352], [-0.009, 3.778, 9.366], [-5.124, 7.412, 9.365], [-5.148, 3.707, 9.529], [-8.908, 8.109, 9.536], [0.042, 0.05, 9.594], [-6.393, 8.092, 9.532], [-1.276, 4.468, 9.547], [-3.856, 8.104, 9.518], [1.257, 4.485, 9.586], [-3.813, 4.448, 9.58], [-7.422, 9.702, 11.364], [-3.744, 4.904, 11.585], [-1.555, 1.337, 11.699], [-3.511, 7.394, 11.722], [0.477, 2.586, 12.418], [-5.941, 6.475, 12.363], [-2.095, 3.574, 12.858], [-5.626, 9.009, 12.934], [-1.829, 6.164, 13.133], [-8.303, 7.956, 13.278], [-3.992, 7.748, 14.432], [-0.368, 2.292, 14.701], [-6.472, 6.84, 14.936], [-0.182, 4.872, 14.869], [-6.319, 9.356, 15.362], [-2.63, 3.964, 15.259], [-2.388, 6.551, 15.845], [-8.779, 8.304, 15.899], [-4.844, 5.602, 16.307], [1.544, 3.692, 16.26], [-6.946, 7.077, 17.477], [-0.611, 5.257, 17.388], [-6.859, 9.702, 17.871], [-3.075, 4.327, 17.776], [0.948, 1.462, 18.351], [-2.891, 6.907, 18.382], [-5.295, 5.896, 18.95], [1.074, 4.081, 18.799], [-5.195, 8.554, 19.304], [-1.406, 3.101, 19.166], [-7.383, 10.086, 20.443], [-3.566, 4.64, 20.418], [0.405, 1.866, 20.785], [-3.472, 7.295, 20.923], [0.419, 4.471, 21.211], [-5.816, 6.295, 21.466], [-5.665, 8.93, 21.822], [-1.918, 3.372, 21.704]]}}], "notes_on_the_results": {"notes": ["the search could add or remove atoms at the chemical potentials given, as if from a reservoir, and the interface energy includes what that gained; had the two crystals been their only source, with pure elements left over, the same cells would give 3.87 J/m², or less if those elements reacted in turn"]}, "run_times": ["structure search with the learned potential PET-MAD, 3 runs (208 to 242 atoms): 646 to 1,316 s each on 16 vCPUs (AMD EPYC, Intel Xeon).", "r²SCAN relaxation in our DFT code, 2 runs (208 to 242 atoms): 645 to 881 s each on 16 vCPUs (AMD EPYC).", "r²SCAN single point in our DFT code (208 atoms): 727 s on 16 vCPUs (AMD EPYC).", "r²SCAN single point in our DFT code (242 atoms): 282 s on 16 vCPUs (AMD EPYC)."]}